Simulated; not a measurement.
{"formula": "NaFeP2O6F2", "space_group": "P2_1/c", "property": "electric field gradients and quadrupole couplings", "method": {"name": "r²SCAN+U (U = 2.5 eV on Fe)", "program": "dft", "known_error": "In our tests on 74 crystals, none a known magnet or with a U, 83 quadrupole couplings lay typically 10% from the measured ones, but small ones can be far off, and in four salts with nearly degenerate d orbitals Fe's Mössbauer splittings were mostly 1.6 to 3 times too large."}, "notes": ["The gradients are for atoms at rest. Vzz is the tensor's principal value of largest size. A coupling is the size of eQVzz/h, for the isotope's tabulated quadrupole moment Q (Stone, IAEA, INDC(NDS)-0833, 2021). A site's number counts its element's sites in the structure's order.", "The gradients are those of the magnetic state, whose order, uneven filling of the orbitals or slight distortion can give a site a gradient or an asymmetry that the structure's symmetry forbids. Where it makes a site's atoms differ, the largest is given. An NQR line leaves out the hyperfine field of that order, which would split it.", "The remaining notes are on the crystal's structure and ground state.", "In our tests on oxides, the gap in r²SCAN with a U missed measured ones by 0.5 eV on average, and was about as often too wide as too narrow.", "r²SCAN+U can choose the wrong magnetic order, or give one to a crystal that really has none."], "structure": {"cell": {"a": 6.473, "b": 14.155, "c": 6.507, "beta": 95.61}, "sites": [["Na", "4e", 0.1874, 0.0788, 0.0048], ["Fe", "4e", 0.2306, 0.6077, 0.8605], ["P", "4e", 0.2545, 0.1068, 0.5228], ["P", "4e", 0.2726, 0.6541, 0.3648], ["O", "4e", 0.0836, 0.1001, 0.6649], ["O", "4e", 0.1903, 0.596, 0.5366], ["O", "4e", 0.1997, 0.7456, 0.8537], ["O", "4e", 0.2408, 0.0348, 0.349], ["O", "4e", 0.2472, 0.6004, 0.1643], ["O", "4e", 0.4638, 0.1146, 0.6457], ["F", "4e", 0.2173, 0.2025, 0.403], ["F", "4e", 0.4856, 0.1596, 0.0763]], "relaxed_in": "r²SCAN+U (U = 2.5 eV on Fe)", "starting_structure": "a calculated one from the Materials Project"}, "values": {"sites": {"Na": {"Vzz_1e21_V_per_m2": -1.72, "asymmetry": 0.57, "Vzz_axis": "towards a neighbouring O", "isotope": "23Na", "quadrupole_coupling_size_MHz": 4.31, "highest_NQR_line_MHz": 2.27}, "Fe": {"Vzz_1e21_V_per_m2": 1.99, "asymmetry": 0.38}, "P1": {"Vzz_1e21_V_per_m2": 6.71, "asymmetry": 0.1}, "P2": {"Vzz_1e21_V_per_m2": 7.36, "asymmetry": 0.08}, "O1": {"Vzz_1e21_V_per_m2": 9.76, "asymmetry": 0.3, "isotope": "17O", "quadrupole_coupling_size_MHz": 6.04, "highest_NQR_line_MHz": 1.78}, "O2": {"Vzz_1e21_V_per_m2": 9.11, "asymmetry": 0.29, "isotope": "17O", "quadrupole_coupling_size_MHz": 5.64, "highest_NQR_line_MHz": 1.66}, "O3": {"Vzz_1e21_V_per_m2": 10.2, "asymmetry": 0.11, "isotope": "17O", "quadrupole_coupling_size_MHz": 6.3, "highest_NQR_line_MHz": 1.89}, "O4": {"Vzz_1e21_V_per_m2": 9.32, "asymmetry": 0.43, "isotope": "17O", "quadrupole_coupling_size_MHz": 5.77, "highest_NQR_line_MHz": 1.67}, "O5": {"Vzz_1e21_V_per_m2": 9.92, "asymmetry": 0.02, "isotope": "17O", "quadrupole_coupling_size_MHz": 6.14, "highest_NQR_line_MHz": 1.84}, "O6": {"Vzz_1e21_V_per_m2": 10.1, "asymmetry": 0.13, "isotope": "17O", "quadrupole_coupling_size_MHz": 6.22, "highest_NQR_line_MHz": 1.86}, "F1": {"Vzz_1e21_V_per_m2": 16.8, "asymmetry": 0.03}, "F2": {"Vzz_1e21_V_per_m2": 17.0, "asymmetry": 0.04}}}, "ground_state": {"method": "r²SCAN+U", "program": "dft", "energy_above_hull_meV_per_atom": 0, "magnetic_order": "antiferromagnetic"}, "run_times": {"this_property": ["r²SCAN+U single point with electric field gradients (96 atoms, 36 k-points, spin-polarised): 9.2 min on 16 vCPUs (AMD EPYC)."]}}